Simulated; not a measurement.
{"material": "amorphous Si₇₆Sr₁₄Al₅B₅ oxide", "nominal_atomic_percent": {"Al": 1.78, "B": 1.78, "O": 64.41, "Si": 27.05, "Sr": 4.98}, "how_its_cells_were_made": "The learned potential PET-MAD-S 1.6 cooled 6 melts of about 101 atoms (starting temperature 4300 to 4500 K) at 120 K/ps, with its pressure corrected to DFT's, to 45% of their starting temperature, and then to 300 K in a few ps. VASP, in r²SCAN+rVV10 without spin, then relaxed each glass's atoms and volume at 0 K. Springs kept the hot anions from pairing. So fast a quench leaves more disorder than a real glass has, and the composition may really crystallise or unmix.", "cell": "Number 2 of 5. One cell's values scatter about the glass's.", "atoms_in_the_cell": {"Al": 2, "B": 2, "O": 65, "Si": 27, "Sr": 5}, "structure": {"method": "A learned potential's quench, last relaxed in r²SCAN+rVV10 by our DFT code.", "cubic_cell_side_angstrom": 11.298, "positions_angstrom": {"Al": [[10.85, 6.69, 7.55], [5.91, 8.6, 5.33]], "B": [[2.67, 0.89, 8.3], [0.21, 6.33, 2.63]], "O": [[9.33, 2.62, 7.26], [6.16, 7.0, 10.78], [1.57, 9.63, 0.87], [2.99, 9.09, 3.05], [4.5, 4.72, 6.16], [8.42, 7.37, 1.07], [2.75, 2.21, 8.72], [2.17, 0.78, 6.98], [8.87, 4.28, 2.94], [8.73, 6.18, 5.17], [1.19, 9.87, 5.14], [6.41, 8.38, 3.65], [5.16, 2.83, 4.58], [3.14, 6.42, 7.46], [0.85, 5.15, 3.23], [2.2, 3.1, 11.04], [6.93, 9.8, 6.08], [6.74, 2.91, 6.88], [7.88, 6.13, 9.1], [2.28, 2.94, 2.33], [3.02, 0.19, 4.04], [3.41, 4.79, 3.74], [10.42, 5.04, 7.59], [9.46, 8.85, 4.62], [1.65, 4.56, 8.91], [3.07, 6.3, 10.12], [2.67, 2.95, 5.43], [11.19, 11.13, 8.85], [0.16, 2.37, 9.62], [7.77, 0.56, 7.44], [4.65, 5.5, 0.93], [0.99, 7.11, 8.48], [0.55, 2.95, 6.87], [5.17, 10.55, 2.8], [7.44, 1.68, 4.58], [10.01, 6.93, 10.33], [9.59, 7.84, 7.95], [5.4, 5.75, 8.45], [5.69, 10.39, 8.39], [2.91, 11.12, 9.02], [10.18, 3.98, 5.15], [1.1, 7.52, 2.72], [10.33, 6.43, 3.56], [0.32, 0.55, 0.16], [6.14, 4.39, 10.47], [8.88, 4.97, 0.38], [7.75, 10.65, 2.8], [7.71, 2.47, 9.37], [0.79, 11.22, 2.72], [5.36, 7.18, 6.18], [9.33, 0.81, 10.4], [6.65, 4.03, 1.72], [4.31, 9.38, 5.14], [4.53, 2.81, 0.87], [3.2, 7.7, 0.95], [11.19, 7.18, 5.88], [8.01, 8.61, 10.09], [10.98, 6.24, 1.32], [8.46, 2.49, 0.84], [2.78, 0.75, 1.0], [2.25, 5.3, 1.23], [5.5, 0.73, 6.2], [0.72, 1.2, 4.93], [6.69, 0.86, 11.24], [6.43, 9.11, 1.02]], "Si": [[1.62, 3.05, 9.52], [3.95, 10.19, 3.81], [2.19, 6.07, 8.77], [2.2, 4.53, 2.65], [8.28, 3.96, 1.46], [6.59, 9.59, 2.62], [7.88, 2.16, 7.79], [4.7, 6.05, 7.05], [2.93, 2.38, 0.95], [6.41, 5.81, 9.69], [6.39, 10.95, 7.11], [7.25, 8.04, 0.14], [3.93, 3.81, 4.97], [1.33, 11.21, 1.19], [10.9, 0.85, 10.0], [8.0, 1.61, 10.75], [5.46, 4.16, 0.62], [9.63, 6.41, 0.51], [10.41, 3.7, 6.76], [9.87, 7.41, 4.92], [1.55, 1.99, 6.08], [8.85, 7.44, 9.29], [1.41, 11.18, 4.24], [6.25, 2.04, 5.56], [9.47, 5.07, 4.21], [3.3, 6.19, 0.41], [2.11, 8.46, 1.85]], "Sr": [[8.91, 11.06, 4.93], [6.49, 1.41, 2.39], [4.88, 10.73, 10.46], [2.24, 7.65, 5.03], [1.23, 9.77, 7.74]]}}, "density": {"method": "The volume that VASP's r²SCAN+rVV10 gave after the learned potential's quench.", "known_error": "It was 4% from the measured density (root mean square) in 45 oxide glasses and dense films.", "g_per_cm3": 2.66}, "thermal_conductivity": {"method": "Calculated by the harmonic theory of Allen and Feldman, in r²SCAN+rVV10 without spin, by our plane-wave PAW DFT code. That relaxed the cell's atoms again at its volume, to 0.003 eV/Å, and found its force constants by perturbation theory, at 500 eV and Γ. They were interpolated to 4×4×4 wavevectors, with the long-ranged forces of the Born charges. A mode's diffusivity sums its couplings to the others by the heat flux, and we gave that sum's delta function a Gaussian's standard deviation of 1.4 meV, which is four spacings of the lower half of the modes. The modes have Bose–Einstein statistics, and the structure is frozen at every temperature. Anharmonicity, the long free paths of sound waves, any electrons' heat and a film's interfaces are left out.", "known_error": "It usually reads low, and it failed its check on films. For about 55 bulk oxide glasses at room temperature, it gave a median 0.8 of the measured value, and 0.65 to 1.1 for eight in ten. About a quarter of those were measured as diffusivities, which we multiplied by our own heat capacities. For 19 oxide and nitride films the median was 0.8 too, but that range was 0.5 to 1.6, and it predicted the changes between one laboratory's films no better than assuming none. In–Zn and In–Ga–Zn oxides read 0.45 to 0.75, and no oxide of Hf or Zr could be checked. Other temperatures are nearly unchecked, and the cold values can be much lower still, as Si₃N₄'s was at 100 K.", "at_300_k_w_per_m_k": 0.797, "along_x_y_and_z_at_300_k_w_per_m_k": [0.777, 0.719, 0.894], "by_temperature_w_per_m_k": {"100 K": 0.422, "150 K": 0.565, "200 K": 0.666, "250 K": 0.74, "300 K": 0.797, "400 K": 0.876, "500 K": 0.926, "600 K": 0.959}}, "dielectric_response": {"method": "Perturbation theory in r²SCAN+rVV10 by our DFT code, on a shifted 2×2×2 mesh, with the ions' part from the harmonic modes at Γ. One soft mode can dominate that part in a cell.", "known_error": "These weren't themselves checked against measurements. In 356 oxide cells both constants were a median 2% above those of a method in VASP, whose static constant erred by about 25% against measured oxides. That one was 1.6 to 1.8 times too high for five of nine films with much La or Zr, and only 0.4 to 0.6 of the four highest measured constants, those of Nb₂O₅, SrTa₂O₆, LaLuO₃ and a bismuth borate.", "electronic_dielectric_constant": 2.34, "static_dielectric_constant": 5.41, "mean_born_charges_e": {"Al": 2.63, "B": 2.29, "O": -1.65, "Si": 3.16, "Sr": 2.41}}, "notes_on_the_results": {"remarks": ["One melt gave no relaxation. The relaxation stalled."]}, "run_times": ["r²SCAN+rVV10 relaxation, perturbation theory with a field and Allen–Feldman sums in our DFT code (101 atoms): 467 s on 16 vCPUs (AMD EPYC)."]}